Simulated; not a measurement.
{"subject": "Diffusion of one Pd adatom on Ru(10-10)", "series": ["Adatoms on Ru(10-10), in which the adatom changes", "Pd adatoms on metals' hcp (10-10) faces, in which the substrate's metal changes"], "substrate": "The cell has Ru₆₄ and one adatom, in 10.76 × 8.49 Å at 90°, and is 23.3 Å high. It was cut from the hcp crystal (a = 2.691 Å in PBEsol, and r²SCAN+rVV10's c/a of 1.577), with close-packed rows along x, and its lowest 24 atoms are held. The clean slab was relaxed in each semilocal method, also from one random shake, which found nothing lower by over 0.02 eV. No other reconstruction was tried, whatever the real face does.", "method": {"PBEsol": "Plane-wave PAW in the DFT code, with a cutoff of 420 eV (the middle of a smooth one), 3 × 4 k-points shifted off Γ, Gaussian smearing of 0.15 eV extrapolated to zero, and a dipole correction. Sites and saddles were run without spin, unless a test of each found a lower magnetic state. Each site and saddle is converged to 0.03 eV/Å on DFT's own forces, and each saddle's DFT curvature along its path is negative or nearly zero, unless a doubt says otherwise. Forces had an SCF tolerance of 1e-6 eV an atom, which is looser than the default. Each energy had the default, and the program's search for lower electronic states. In a magnetic slab that search keeps the order of the slab's moments.", "r²SCAN+rVV10": "Converged in the same way at its own lattice constant (+0.2%), with a cutoff of 450 eV. Its points began at PBEsol's, and it had no search of its own for other sites or paths.", "RPBE": "Converged in the same way at its own lattice constant (+1.6%), with a cutoff of 420 eV. Its points began at PBEsol's, and it had no search of its own for other sites or paths.", "search": "The learned potential PET-MAD-S v1.6.0 and then PET-OMAD-S v1.0.0, corrected to this case's 21 PBEsol points, proposed the structures. From 10 unlike places it found 2 sites and traced 4 paths between sites, and 1 exchange with one surface atom, of which DFT followed the lowest if it came within about 0.6 eV of the hops. Every energy here is DFT's, but which sites a saddle joins, and the stability of each point in other directions, rest on that corrected potential. An exchange that DFT didn't follow can still end far below the adatom's lowest site.", "left_out": "The energies have no zero-point or thermal part, and no spin–orbit coupling. The cell is neutral, and the surface has no defects but those named."}, "known_errors": ["Against 87 measured barriers on flat faces, mostly of metals, r²SCAN+rVV10's median error is 26% (0.08 eV), more often too high than too low, which misses our mark of 20%. Between cases that share an adatom or a substrate and differ by over 0.1 eV, it has the right order in 169 of 186 pairs, with a mean error of 47% of the mean difference. The measurements have errors too, and those of different laboratories sometimes differ severalfold. On the 67 that all three have, the median errors are 25% in r²SCAN+rVV10, 26% in PBEsol and 19% in RPBE.", "Against 26 measured adsorption energies of metal atoms, nearly all on metals, r²SCAN+rVV10's median error is 26% (0.53 eV; always guessing the measured median gives 15%), and it binds too strongly in 21. That misses our mark of 10%.", "A harder search from other starts, begun on another potential, was made for 24 random cases of this sort. It changed none of 31 barriers by over 0.03 eV, and 2 more had a value in only one of the searches. Rearranged structures are only met by chance, and it met one over 0.1 eV below the usual search's lowest in 1 of those cases. In one its lowest site was 1.6 eV (20%) higher.", "In 15 random cases on flat metals, two more layers with a finer k-mesh and more vacuum changed barriers by a mean of 0.01 eV (2% of their mean size) and at most 0.03 eV, and adsorption energies by a mean of 0.04 eV (1% or less of their mean size) and at most 0.14 eV. In 1 case the larger cell gave no barrier. In one more the two cells' lowest sites were unlike structures, 2.8 eV apart.", "In 11 random cases on flat metals, a wider cell changed barriers by a mean of 0.01 eV (3% of their mean size) and at most 0.07 eV, and adsorption energies by a mean of 0.04 eV (1% of their mean size) and at most 0.11 eV. In one more the two cells' lowest sites were unlike structures, 1.1 eV apart."], "meanings": "An adsorption energy is from the clean slab and the free atom, and is negative where the atom binds. A barrier for hopping is the highest saddle on the lowest route that was found from the adatom's lowest site to a copy of it, less that site's energy. A structure counts as rearranged, and not as a site, if an atom of the slab has left its place, or if the adatom lies over 2 Å below where it would touch the slab from above (by covalent radii).", "doubts": ["Some of these results are doubtful; see the notes after them."], "energies_eV": {"barrier for hopping, in the easiest direction": {"PBEsol": 0.335, "r²SCAN+rVV10": 0.339, "RPBE": 0.298}, "barrier for hopping, in any other direction": {"PBEsol": 1.217, "r²SCAN+rVV10": 1.196, "RPBE": 0.975}, "adsorption energy": {"PBEsol": -4.705, "r²SCAN+rVV10": -4.666, "RPBE": -3.536}}, "agreement_between_methods": ["The barrier for hopping spans 0.041 eV among these 3 methods, or 13% of their mean size.", "The adsorption energy spans 1.169 eV among these 3 methods, or 27% of their mean size.", "They agree on the sign of each energy that more than one of them gives."], "rates_per_second": {"about": "At 25, 100, 250 and 400 °C, for crossing one copy of that saddle from the site that its barrier counts from, by transition-state theory with no tunnelling or recrossing. Every method takes PBEsol's prefactors, which treat the adatom alone, on a held slab, as a quantum harmonic oscillator. The prefactors haven't been checked against measurements, and an error of 0.1 eV in a barrier changes a rate 49-fold at 25 °C and 5.6-fold at 400 °C.", "hopping, in the easiest direction": {"prefactor": "5.5e12, 5.5e12, 5.5e12, 5.5e12 (from vibrations of 1.9, 3.0 and 5.3 THz at the site, and 1.0 and 5.7 THz across the saddle)", "PBEsol": "1.2e7, 1.6e8, 3.2e9, 1.7e10", "r²SCAN+rVV10": "1.0e7, 1.4e8, 3.0e9, 1.6e10", "RPBE": "5.1e7, 5.2e8, 7.4e9, 3.2e10", "fastest_over_slowest": "4.9, 3.6, 2.5, 2"}, "hopping, in any other direction": {"prefactor": "2.1e12, 2.1e12, 2.1e12, 2.1e12 (from vibrations of 1.9, 3.0 and 5.3 THz at the site, and 2.8 and 5.2 THz across the saddle)", "PBEsol": "5.7e-9, 7.7e-5, 4.0e0, 1.6e3", "r²SCAN+rVV10": "1.3e-8, 1.5e-4, 6.4e0, 2.3e3", "RPBE": "7.0e-5, 1.4e-1, 8.6e2, 1.1e5", "fastest_over_slowest": "1.2e4, 1.9e3, 2.1e2, 65"}}, "routes_in_PBEsol": {"barrier for hopping, in the easiest direction": "The route runs along the close-packed rows. On the corrected potential the route has 1 move, of 2.7 Å, and advances by (-2.7, 0.0) Å.", "barrier for hopping, in any other direction": "The route runs across the close-packed rows. On the corrected potential the route has 1 move, of 4.2 Å, and advances by (0.0, 4.2) Å."}, "sites_and_saddles_in_PBEsol": {"lowest site": {"place": "a long bridge, in the trough", "nearest_neighbours_A": "2 Ru at 2.62, 2 Ru at 2.63", "height_over_the_clean_slab's_outermost_atom_A": 1.57, "most_displaced_atom_of_the_slab": "Ru, by 0.03 Å", "adatom's_Bader_charge_e": -0.17, "adatom's_Hirshfeld_moment_muB": 0.0, "change_in_the_work_function_eV": -0.22, "atoms_around_the_adatom_A": "Pd 0.00 0.00 0.00; Ru 1.36 0.00 -2.24; Ru -1.36 0.00 -2.24; Ru 0.00 -2.13 -1.54; Ru 0.00 2.13 -1.54; Ru 2.69 2.12 -1.55; Ru 2.69 -2.12 -1.55; Ru -2.69 -2.12 -1.55; Ru -2.69 2.12 -1.55"}, "saddle of the hop in the easiest direction": {"energy_over_the_lowest_site_eV": 0.335, "place": "a hollow of the trough", "nearest_neighbours_A": "1 Ru at 2.40", "height_over_the_clean_slab's_outermost_atom_A": 1.6, "most_displaced_atom_of_the_slab": "Ru, by 0.15 Å", "adatom's_Bader_charge_e": -0.17, "adatom's_Hirshfeld_moment_muB": 0.0, "change_in_the_work_function_eV": -0.14, "adatom's_rough_share_of_the_motion_along_the_path": 0.99, "atoms_around_the_adatom_A": "Pd 0.00 0.00 0.00; Ru 0.00 0.00 -2.40; Ru 1.31 2.10 -1.56; Ru 1.31 -2.10 -1.56; Ru -1.31 2.10 -1.56; Ru -1.31 -2.10 -1.56; Ru 2.71 0.00 -2.25; Ru -2.71 0.00 -2.25"}, "saddle of the hop in another direction": {"energy_over_the_lowest_site_eV": 1.217, "place": "a short bridge, on a row", "nearest_neighbours_A": "2 Ru at 2.46", "height_over_the_clean_slab's_outermost_atom_A": 2.08, "most_displaced_atom_of_the_slab": "Ru, by 0.11 Å", "adatom's_Bader_charge_e": -0.15, "adatom's_Hirshfeld_moment_muB": 0.0, "change_in_the_work_function_eV": -0.27, "adatom's_rough_share_of_the_motion_along_the_path": 0.95, "atoms_around_the_adatom_A": "Pd 0.00 0.00 0.00; Ru -1.42 0.00 -2.01; Ru 1.42 0.00 -2.01; Ru 0.00 -2.08 -2.71; Ru 0.00 2.09 -2.71; Ru 0.00 0.00 -4.29"}}, "clean_surface": {"work_function_eV": {"PBEsol": 4.86, "r²SCAN+rVV10": 4.87, "RPBE": 4.57}, "top_layer's_d_band_centre_from_the_Fermi_level_eV": {"PBEsol": {"Ru": -1.56}}, "largest_Hirshfeld_moment_of_an_atom_muB": {"PBEsol": 0.0, "r²SCAN+rVV10": 0.99, "RPBE": 0.15}}, "free_atom": {"moment_muB": {"PBEsol": 0.0, "r²SCAN+rVV10": 0.0, "RPBE": 0.0}}, "notes_on_the_results": {"doubts": ["For the lowest site and clean slab, the program warned in RPBE that it couldn't confirm the electronic state as the lowest.", "The clean slab is magnetic in r²SCAN+rVV10 (up to 0.99 μB on an atom) and RPBE (up to 0.15 μB on an atom), but not in PBEsol. That magnetism may be an error of the functional, which its values then carry."]}, "run_times": ["r²SCAN+rVV10 relaxation of a bulk metal in the DFT code (2 atoms): 12 s on 8 vCPUs (AMD EPYC).", "r²SCAN+rVV10 relaxation of a clean slab (64 atoms): 2,455 s on 16 vCPUs (AMD EPYC).", "PBEsol relaxation of a bulk metal in the DFT code (2 atoms): 8 s on 8 vCPUs (AMD EPYC).", "PBEsol relaxation of a clean slab, 2 runs (64 atoms): 76 to 280 s each on 16 vCPUs (AMD EPYC).", "search for sites and paths on the learned potential PET-MAD-S v1.6.0 (65 atoms): 109 s on 8 vCPUs (Intel Xeon).", "PBEsol single points that steer the search in the DFT code, 3 runs (65 atoms): 9 to 14 s each on one H100.", "search for sites and paths on the learned potential PET-OMAD-S v1.0.0, corrected to the DFT points so far, 3 runs (65 atoms): 98 to 150 s each on 8 vCPUs (AMD EPYC, Intel Xeon).", "PBEsol points that settle a minimum, and its search for lower states, in the DFT code, 2 runs (65 atoms): 32 to 34 s each on one H100.", "PBEsol points that settle a saddle, and its search for lower states, in the DFT code, 2 runs (65 atoms): 67 to 68 s each on one H100.", "PBEsol single point of a clean slab, with the search for lower states, in the DFT code (64 atoms): 304 s on 16 vCPUs (AMD EPYC).", "PBEsol states of a free atom in the DFT code (1 atoms): 14 s on 8 vCPUs (AMD EPYC).", "PBEsol single points for the adatom's vibrations in the DFT code, 3 runs (65 atoms): 18 to 30 s each on one H100.", "r²SCAN+rVV10 single point of a clean slab, with the search for lower states, in the DFT code (64 atoms): 448 s on 16 vCPUs (AMD EPYC).", "r²SCAN+rVV10 states of a free atom in the DFT code (1 atoms): 108 s on 8 vCPUs (AMD EPYC).", "r²SCAN+rVV10 points that settle a minimum, and its search for lower states, in the DFT code (65 atoms): 40 s on one H100.", "r²SCAN+rVV10 points that settle a saddle, and its search for lower states, in the DFT code, 2 runs (65 atoms): 66 to 159 s each on one H100.", "RPBE relaxation of a bulk metal in the DFT code (2 atoms): 8 s on 8 vCPUs (AMD EPYC).", "RPBE relaxation of a clean slab, 2 runs (64 atoms): 275 to 700 s each on 16 vCPUs (AMD EPYC).", "RPBE single point of a clean slab, with the search for lower states, in the DFT code (64 atoms): 971 s on 16 vCPUs (AMD EPYC).", "RPBE states of a free atom in the DFT code (1 atoms): 18 s on 8 vCPUs (AMD EPYC).", "RPBE points that settle a minimum, and its search for lower states, in the DFT code (65 atoms): 56 s on one H100.", "RPBE points that settle a saddle, and its search for lower states, in the DFT code, 2 runs (65 atoms): 65 to 123 s each on one H100."]}